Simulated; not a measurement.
{"material": "amorphous SiO₂/largely crystalline HfO₂ with an oxide layer of 50% La and 50% Na", "family": "dipole layers between amorphous silica and largely crystalline hafnia", "design": {"dopant": "Na", "codopant": "La", "share": 50}, "added_cations_1e14_per_cm2": {"La": 3.63, "Na": 3.63}, "method": "Learned potentials made this structure. NEP89 quenched the two films, and PET-MAD relaxed them, and then, with every mass set to 25 u, melted the middle of the stack at 5000 K, held it at 3200 K for 4.5 ps, cooled it to 1400 K in 9 ps and then to 100 K, and relaxed it. r²SCAN at 500 eV (PAW, Γ point, dipole correction) then relaxed it for up to 12 steps, towards 0.12 eV/Å. Atoms tagged 0 stayed where the potentials put them, and those tagged 2 moved as one body. The undoped stacks' and crystalline oxides' values were calculated beforehand in the DFT code, with the same PAW files. A threshold shift is the vacuum step of a blank, which is the same stack with a layer of HfO₂, less this stack's.", "check_against_measurements": "This method missed its check: for six elements, differences between mean shifts were 0.32 V off, where 0.25 was allowed and predicting no change gives 0.44. That supports a large change's direction, and not its size. The other quantities are unchecked. No measured shift was compared for Na.", "limits": "There is no silicon channel, gate metal or fixed charge, and the layer was put at the interface by hand. The potentials have no explicit long-range electrostatics. PET-MAD's energies favour large dipoles more than r²SCAN's do, so it probably exaggerates differences between layers. The slab's free faces can set its gap. The melt's height is fixed by an assumed volume for each oxide, which the added thickness mostly repeats.", "note": "This is one small glass. Its step scatters from glass to glass by 0.6 to 1.2 V, depending on the layer, so only the mean of many is a prediction. A state's shares are as the DFT code divides it among the atoms, and another division would give other shares.", "zero_of_the_shifts": "The blank only adds HfO₂ to HfO₂, which should shift nothing, yet its vacuum step lies 0.26 ± 0.05 V from that of the stack with no layer, for an unknown cause. So the zero of these shifts is unsure by about that much, and those from the blank were mostly more negative than the measured ones.", "threshold_shift_of_all_cells_V": {"mean": -1.167, "standard_error": 0.083, "cells": 125, "mean_from_the_stack_with_no_layer": -0.897}, "r2SCAN": {"vacuum_step_hafnia_less_silica_eV": -0.901, "slab_gap_eV": 4.058, "highest_filled_state_shares": {"Si": 0.0, "O": 0.94, "Hf": 0.04, "La": 0.02, "Na": 0.0}, "lowest_empty_state_shares": {"Si": 0.0, "O": 0.45, "Hf": 0.55, "La": 0.0, "Na": 0.0}, "threshold_shift_V": -0.639, "largest_force_left_eV_per_angstrom": 0.089, "dopants": {"La": {"effective_coordination_number": 5.23, "oxygen_bond_angstrom": 2.43, "share_of_its_oxygens_on_Si": 0.5, "share_of_its_oxygens_on_Hf": 0.65}, "Na": {"effective_coordination_number": 4.05, "oxygen_bond_angstrom": 2.393, "share_of_its_oxygens_on_Si": 0.87, "share_of_its_oxygens_on_Hf": 0.2}}, "Si_O_Si_bridges": 42, "oxygens_on_one_Si": 13, "O_O_bonds": 0}, "structure_from_the_learned_potentials": {"cell_angstrom": [10.5, 10.5, 30.0], "elements": "Si O Si O O O O Si Si Si O Si Si O O O O O Si O O O Si Si O O Si O O Si Si O Si O O O O O Si O O Si O O O O O Si Si O O O O Si Si O O O O O O Si Si O O O O Si O Si O O O Hf Hf O Hf Hf O Hf Hf O O O O O O O O O Hf Hf Hf O O O O O O O Hf Hf Hf Hf O O O O Hf O O O Hf O O Hf O O O O O Hf O O O O O Hf O O O O Hf O Hf Hf Hf Hf O O O O O Hf O O La La O O O O La Na Na O O Na Na La", "tags": "1111100100001101100111010101011000010011100001010010110000011100101110112221112112112111112221111212111212121111121222121121221211121111121112211111111111111111", "positions_angstrom": [[6.849, 6.873, 10.288], [7.836, 9.534, 12.568], [1.526, 4.562, 11.066], [3.889, 1.901, 12.832], [7.287, 0.37, 10.306], [4.228, 0.771, 6.445], [3.615, 0.023, 8.8], [10.108, 6.844, 10.499], [8.544, 1.323, 6.561], [1.654, 8.799, 7.066], [7.317, 7.693, 6.543], [6.32, 3.353, 6.598], [7.178, 5.463, 13.002], [7.396, 3.077, 10.436], [10.498, 6.438, 8.987], [6.473, 5.97, 11.625], [8.544, 6.998, 10.711], [3.289, 8.769, 6.896], [4.272, 9.977, 7.415], [6.489, 8.458, 10.53], [2.686, 10.116, 15.555], [5.997, 4.959, 13.981], [1.027, 1.058, 6.277], [5.958, 2.984, 9.658], [3.034, 5.487, 8.462], [5.055, 1.888, 10.439], [7.544, 6.204, 7.185], [0.438, 8.204, 10.916], [8.376, 9.32, 8.426], [5.135, 1.434, 12.002], [7.834, 2.742, 11.997], [3.107, 3.1, 7.572], [0.102, 6.146, 7.407], [7.594, 2.522, 6.013], [7.888, 10.376, 6.146], [8.966, 1.709, 12.431], [9.104, 5.886, 6.878], [1.35, 9.315, 8.607], [3.596, 0.862, 16.01], [9.837, 0.038, 10.234], [0.318, 5.634, 11.349], [2.081, 4.222, 8.107], [1.308, 1.248, 7.882], [0.946, 4.78, 7.099], [2.177, 1.953, 5.498], [1.511, 3.601, 12.343], [8.712, 1.345, 8.206], [6.81, 9.746, 11.402], [7.343, 9.203, 7.146], [6.665, 4.953, 6.605], [6.429, 2.186, 12.698], [1.139, 9.95, 6.018], [5.357, 10.307, 11.944], [4.043, 5.554, 9.748], [8.544, 0.18, 9.33], [5.803, 9.532, 7.537], [6.145, 2.661, 8.076], [0.892, 7.412, 6.757], [7.179, 6.339, 8.764], [8.166, 4.196, 12.641], [1.439, 3.814, 9.583], [0.433, 9.799, 11.138], [2.012, 0.276, 8.994], [4.918, 3.121, 5.76], [2.999, 5.359, 11.038], [10.025, 1.533, 5.916], [1.785, 0.211, 10.622], [8.739, 7.217, 15.053], [5.065, 4.307, 9.777], [3.613, 2.255, 6.271], [4.934, 6.854, 9.841], [7.922, 0.804, 15.242], [2.019, 9.804, 22.653], [9.025, 8.133, 23.783], [0.286, 5.696, 22.174], [10.493, 6.135, 20.187], [8.983, 2.759, 21.659], [9.465, 1.985, 16.36], [9.035, 4.707, 22.68], [0.101, 4.244, 19.132], [5.681, 8.026, 19.961], [7.276, 6.888, 23.911], [8.774, 4.691, 18.509], [7.331, 1.45, 21.475], [5.523, 1.741, 23.357], [8.579, 3.473, 15.485], [4.04, 9.16, 20.508], [5.505, 6.944, 18.178], [5.148, 0.882, 15.649], [9.91, 0.254, 17.71], [3.766, 0.405, 23.19], [7.267, 0.405, 23.201], [5.523, 8.141, 23.776], [2.213, 10.334, 19.331], [3.792, 3.827, 21.134], [8.214, 6.556, 13.63], [2.026, 7.672, 18.41], [3.778, 9.327, 24.493], [7.42, 9.03, 20.186], [9.026, 1.737, 23.373], [0.378, 0.668, 19.394], [2.489, 3.106, 17.474], [4.239, 0.465, 19.392], [3.786, 5.7, 22.173], [7.627, 1.702, 17.516], [2.025, 1.741, 23.355], [0.301, 3.809, 21.178], [2.014, 7.234, 21.976], [3.468, 6.144, 18.02], [3.778, 1.307, 21.343], [6.5, 4.266, 17.58], [5.514, 9.734, 18.525], [2.104, 2.825, 21.565], [5.536, 4.713, 22.67], [8.708, 7.71, 18.108], [0.265, 0.403, 23.2], [5.516, 7.233, 21.97], [3.775, 6.886, 23.914], [7.262, 6.425, 20.132], [0.271, 9.323, 24.501], [10.488, 1.136, 14.882], [7.327, 3.04, 18.895], [7.265, 9.326, 24.502], [3.733, 6.547, 20.179], [2.035, 4.711, 22.672], [0.276, 6.882, 23.92], [7.277, 3.853, 20.964], [7.291, 5.697, 22.173], [1.853, 4.908, 18.434], [3.528, 1.286, 17.651], [0.43, 3.088, 17.268], [5.525, 9.806, 22.641], [9.031, 0.063, 13.795], [0.15, 9.18, 20.156], [7.395, 6.087, 17.919], [9.051, 7.928, 20.043], [5.533, 2.788, 21.595], [2.022, 8.136, 23.782], [8.911, 8.855, 15.053], [3.141, 6.947, 16.216], [0.245, 1.264, 21.393], [9.028, 7.23, 21.975], [9.019, 9.8, 22.656], [2.187, 8.392, 20.199], [1.703, 2.445, 19.472], [9.308, 2.42, 19.592], [1.717, 1.546, 13.419], [7.512, 9.83, 17.141], [2.748, 2.253, 15.555], [0.366, 10.1, 12.708], [10.21, 6.66, 15.403], [7.451, 6.864, 16.033], [6.388, 2.903, 15.459], [10.034, 4.733, 13.965], [4.127, 4.281, 12.751], [3.922, 4.384, 17.1], [5.554, 2.158, 19.591], [4.134, 8.815, 10.503], [5.21, 6.557, 15.395], [1.352, 8.255, 16.247]]}, "structure_after_r2SCAN": {"cell_angstrom": [10.5, 10.5, 30.0], "elements": "Si O Si O O O O Si Si Si O Si Si O O O O O Si O O O Si Si O O Si O O Si Si O Si O O O O O Si O O Si O O O O O Si Si O O O O Si Si O O O O O O Si Si O O O O Si O Si O O O Hf Hf O Hf Hf O Hf Hf O O O O O O O O O Hf Hf Hf O O O O O O O Hf Hf Hf Hf O O O O Hf O O O Hf O O Hf O O O O O Hf O O O O O Hf O O O O Hf O Hf Hf Hf Hf O O O O O Hf O O La La O O O O La Na Na O O Na Na La", "tags": "1111100100001101100111010101011000010011100001010010110000011100101110112221112112112111112221111212111212121111121222121121221211121111121112211111111111111111", "positions_angstrom": [[6.84, 6.95, 10.258], [7.818, 9.688, 12.555], [1.537, 4.63, 11.055], [3.884, 1.98, 12.841], [7.265, 0.432, 10.259], [4.228, 0.771, 6.445], [3.615, 0.023, 8.8], [10.104, 6.889, 10.487], [8.544, 1.323, 6.561], [1.654, 8.799, 7.066], [7.317, 7.693, 6.543], [6.32, 3.353, 6.598], [7.126, 5.628, 12.988], [7.391, 3.178, 10.409], [10.498, 6.438, 8.987], [6.439, 6.078, 11.593], [8.542, 7.08, 10.682], [3.289, 8.769, 6.896], [4.272, 9.977, 7.415], [6.477, 8.532, 10.532], [2.614, 10.571, 15.448], [5.92, 5.166, 13.959], [1.027, 1.058, 6.277], [5.954, 3.049, 9.641], [3.034, 5.487, 8.462], [5.033, 1.979, 10.436], [7.544, 6.204, 7.185], [0.444, 8.238, 10.94], [8.376, 9.32, 8.426], [5.126, 1.533, 11.997], [7.811, 2.89, 11.974], [3.107, 3.1, 7.572], [0.102, 6.146, 7.407], [7.594, 2.522, 6.013], [7.888, 10.376, 6.146], [8.97, 1.875, 12.376], [9.104, 5.886, 6.878], [1.35, 9.315, 8.607], [3.563, 1.262, 15.986], [9.819, 0.043, 10.252], [0.309, 5.682, 11.347], [2.081, 4.222, 8.107], [1.308, 1.248, 7.882], [0.946, 4.78, 7.099], [2.177, 1.953, 5.498], [1.55, 3.704, 12.354], [8.712, 1.345, 8.206], [6.79, 9.839, 11.381], [7.343, 9.203, 7.146], [6.665, 4.953, 6.605], [6.421, 2.298, 12.672], [1.139, 9.95, 6.018], [5.343, 10.403, 11.934], [4.051, 5.614, 9.728], [8.544, 0.18, 9.33], [5.803, 9.532, 7.537], [6.145, 2.661, 8.076], [0.892, 7.412, 6.757], [7.179, 6.339, 8.764], [8.097, 4.342, 12.645], [1.444, 3.842, 9.594], [0.424, 9.834, 11.165], [2.012, 0.276, 8.994], [4.918, 3.121, 5.76], [3.008, 5.43, 11.02], [10.025, 1.533, 5.916], [1.774, 0.225, 10.621], [8.673, 7.459, 15.002], [5.091, 4.388, 9.718], [3.613, 2.255, 6.271], [4.92, 6.934, 9.786], [7.88, 1.085, 15.192], [1.938, 10.274, 22.586], [8.944, 8.602, 23.716], [0.205, 6.166, 22.108], [10.428, 6.604, 20.12], [8.907, 3.23, 21.603], [9.44, 2.267, 16.311], [8.954, 5.176, 22.614], [0.03, 4.676, 19.057], [5.585, 8.478, 19.896], [7.195, 7.358, 23.844], [8.694, 5.116, 18.488], [7.257, 1.914, 21.411], [5.443, 2.21, 23.291], [8.577, 3.752, 15.412], [3.952, 9.612, 20.477], [5.424, 7.378, 18.114], [5.136, 1.162, 15.723], [9.813, 0.618, 17.703], [3.686, 0.875, 23.123], [7.187, 0.874, 23.135], [5.442, 8.611, 23.71], [2.127, 10.798, 19.32], [3.713, 4.297, 21.076], [8.157, 6.741, 13.595], [1.956, 8.159, 18.327], [3.697, 9.797, 24.426], [7.342, 9.474, 20.097], [8.945, 2.206, 23.306], [0.295, 1.111, 19.354], [2.423, 3.54, 17.405], [4.147, 0.912, 19.36], [3.705, 6.169, 22.106], [7.574, 2.085, 17.46], [1.944, 2.21, 23.288], [0.221, 4.281, 21.112], [1.934, 7.704, 21.91], [3.371, 6.592, 17.958], [3.693, 1.778, 21.285], [6.453, 4.643, 17.514], [5.401, 10.16, 18.484], [2.023, 3.293, 21.51], [5.455, 5.183, 22.603], [8.602, 8.118, 18.032], [0.184, 0.872, 23.134], [5.436, 7.703, 21.904], [3.695, 7.356, 23.847], [7.178, 6.873, 20.08], [0.19, 9.792, 24.435], [10.446, 1.329, 14.864], [7.265, 3.43, 18.836], [7.184, 9.795, 24.435], [3.638, 6.999, 20.107], [1.954, 5.18, 22.605], [0.195, 7.352, 23.853], [7.198, 4.307, 20.896], [7.21, 6.167, 22.106], [1.713, 5.379, 18.268], [3.416, 1.686, 17.61], [0.366, 3.422, 17.21], [5.444, 10.275, 22.574], [8.981, 0.28, 13.768], [0.056, 9.639, 20.125], [7.297, 6.48, 17.884], [8.973, 8.366, 19.962], [5.453, 3.259, 21.535], [1.941, 8.606, 23.715], [8.852, 9.096, 15.007], [3.064, 7.356, 16.134], [0.179, 1.739, 21.338], [8.948, 7.699, 21.908], [8.938, 10.27, 22.589], [2.092, 8.854, 20.133], [1.646, 2.93, 19.413], [9.247, 2.843, 19.541], [1.707, 1.649, 13.426], [7.35, 10.199, 17.087], [2.804, 2.686, 15.482], [0.335, 10.179, 12.728], [10.153, 6.924, 15.347], [7.375, 7.136, 15.967], [6.385, 3.193, 15.424], [10.013, 4.989, 13.902], [3.961, 4.364, 12.891], [3.875, 4.816, 17.13], [5.479, 2.59, 19.539], [4.115, 8.869, 10.534], [5.127, 6.805, 15.336], [1.247, 8.625, 16.136]]}, "run_times": ["melt and quench of 2 cells with the learned potential PET-MAD, 64 runs (160 atoms): 2,275 to 6,032 s each on 4 vCPUs (AMD EPYC, Intel Xeon).", "r²SCAN relaxation, 125 runs (160 atoms): 146 to 963 s each on 16 vCPUs (AMD EPYC, Intel Xeon).", "HSE06 single point, 4 runs (160 atoms): 442 to 851 s each on 16 vCPUs (AMD EPYC, Intel Xeon)."]}